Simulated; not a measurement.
{"formula": "CoO2", "space_group": "Cm", "property": "relaxed structure and formation energy", "method": {"name": "r²SCAN+U+rVV10 (U = 2.3 eV on Co)", "program": "dft", "known_error": "On oxides and halides with a U in our tests, it missed measured formation enthalpies by 0.03 eV per atom and volumes by 2% on average. Its competing phases and elements may have used any of our builds. Put on one zero, their energies agreed within 0.13 meV per atom in nine of ten, but about one magnetic run in fifty ended in another state."}, "notes": ["A learned potential took the relaxation's first steps, and DFT finished it. No distortion of lower symmetry was looked for, except any that an order of spins or orbitals brings, so the crystal may be unstable against one.", "The hull is built from a list of measured and predicted phases of these elements, in the same method. Most of those were relaxed by a learned potential and then loosely by DFT, which in a few left the potential's cell as it was.", "The energies of the metals with a U, and of O₂, F₂ and Cl₂, each have a shift that is fitted to measured formation enthalpies.", "A label such as Co1 counts that element's sites, in the structure's order.", "The formation energy is relative to Co's fitted energy and O₂'s fitted energy.", "Its gap is called direct or indirect in the zone of the magnetic cell, which is twice as large as the crystal's primitive cell and folds its bands.", "In our tests on oxides, the gap in r²SCAN with a U missed measured ones by 0.5 eV on average, and was about as often too wide as too narrow.", "r²SCAN+U+rVV10 can choose the wrong magnetic order, or give one to a crystal that really has none.", "With a U, an order of the d orbitals can distort a crystal far more than it really does."], "caution": "Some of these results are doubtful; see the notes after them.", "values": {"formation_energy_eV_per_atom": -0.806, "energy_above_hull_meV_per_atom": 200, "band_gap_eV": 1.32, "gap_is_direct": false, "least_direct_gap_eV": 1.73, "density_g_per_cm3": 5.1, "volume_Å3_per_atom": 9.86, "magnetic_order": "antiferromagnetic", "kind_of_order_is_decided_in_this_method": true, "net_moment_μB_per_formula_unit": 0.0, "dimensions_of_bonding": 2, "is_polar": true, "nearest_neighbours_Å": {"Co–O": 1.86}, "neighbours": {"Co1, Co2, Co3, Co4, Co5, Co6, Co7 and Co8": "6 O at 1.86 to 1.88 Å [CoO₆ octahedron, angles 82 to 98°]", "O1, O2, O3, O4, O5, O6, O7, O8, O9, O10, O11, O12, O13, O14, O15 and O16": "3 Co at 1.86 to 1.88 Å"}, "shortest_distances_of_other_pairs_Å": {"Co–Co": 2.78}, "lowest_mixture_of_other_formulas": [{"formula": "Co3O4", "space_group": "Fd-3m", "share_of_atoms": 0.778, "formation_energy_eV_per_atom": -1.294, "structure_is_from": "the Materials Project"}, {"formula": "O2", "share_of_atoms": 0.222}], "energy_above_that_mixture_meV_per_atom": 200}, "measured": ["Measured: volume 10.12 Å³/atom (diffraction)."], "structure": {"cell": {"a": 4.896, "b": 2.781, "c": 34.802, "beta": 92.8}, "sites": [["Co", "2a", 0, 0, 0], ["Co", "2a", 0.0874, 0, 0.25], ["Co", "2a", 0.1741, 0, 0.5], ["Co", "2a", 0.261, 0, 0.75], ["Co", "2a", 0.3702, 0, 0.125], ["Co", "2a", 0.5436, 0, 0.625], ["Co", "2a", 0.6305, 0, 0.875], ["Co", "2a", 0.8046, 0, 0.375], ["O", "2a", 0.0468, 0, 0.1518], ["O", "2a", 0.128, 0, 0.3482], ["O", "2a", 0.2202, 0, 0.6518], ["O", "2a", 0.3071, 0, 0.9018], ["O", "2a", 0.342, 0, 0.0268], ["O", "2a", 0.4294, 0, 0.2768], ["O", "2a", 0.4812, 0, 0.4018], ["O", "2a", 0.5161, 0, 0.5268], ["O", "2a", 0.6029, 0, 0.7768], ["O", "2a", 0.658, 0, 0.9732], ["O", "2a", 0.6937, 0, 0.0982], ["O", "2a", 0.7455, 0, 0.2232], ["O", "2a", 0.8321, 0, 0.4732], ["O", "2a", 0.867, 0, 0.5982], ["O", "2a", 0.919, 0, 0.7232], ["O", "2a", 0.9538, 0, 0.8482]], "relaxed_in": "r²SCAN+U+rVV10 (U = 2.3 eV on Co)", "before_relaxation": {"source": "a calculated one from the Materials Project", "space_group": "C2", "cell": {"a": 2.86, "b": 4.93, "c": 38.152, "beta": 90.11}, "sites": [["Co", "4c", 0.2194, 0, 0.1875], ["Co", "4c", 0.2392, 0.9992, 0.687], ["Co", "4c", 0.2396, 0.0052, 0.9381], ["Co", "4c", 0.2399, 0.9988, 0.4365], ["O", "4c", 0.2158, 0.6732, 0.7131], ["O", "4c", 0.2182, 0.6666, 0.2121], ["O", "4c", 0.2209, 0.3336, 0.1632], ["O", "4c", 0.2346, 0.8243, 0.3386], ["O", "4c", 0.2383, 0.6653, 0.4608], ["O", "4c", 0.2383, 0.6714, 0.9625], ["O", "4c", 0.2411, 0.3325, 0.4119], ["O", "4c", 0.2411, 0.3387, 0.9135]]}}, "notes_on_the_results": {"notes": ["The crystal's structure is within 0.1 Å of space group R3m.", "The crystal's relaxation began in space group C2 with 24 atoms in the primitive cell, and didn't keep that symmetry.", "Through its 6 O, each Co shares edges with 6 Co.", "The strongest bonds, judged by their lengths, form layers, and the shortest contact between those is O–O at 2.95 Å.", "Another structure of this formula, one from our own calculations in space group Pnnm, lies 85 meV per atom below the crystal. That structure has a formation energy of −0.891 eV per atom and 8.3 Å³ per atom, and is listed with 6 atoms in its primitive cell. On its own mesh of k-points, that structure's gap is zero in r²SCAN+U+rVV10 (a full calculation may find another magnetic order, and a gap that differs by about 1 eV).", "Another structure of this formula, in space group C2/m, lies 52 meV per atom below the crystal.", "Occupations of the d shells' natural orbitals, out of 1 for each spin, with U = 2.3 eV on Co: Co2, majority 0.99 × 3, 0.55 × 2 and minority 0.99 × 2, 0.45, 0.40, 0.14; Co7, majority 0.99 × 3, 0.55 × 2 and minority 0.99 × 2, 0.45, 0.40, 0.14; Co4, majority 0.99 × 3, 0.55 × 2 and minority 0.99 × 2, 0.45, 0.40, 0.15; Co8, majority 0.99 × 3, 0.55 × 2 and minority 0.99 × 2, 0.45, 0.40, 0.15. Other sites are left out.", "The electrons with a U may settle in several states, and this is the lowest that a search found in this cell. The orbitals with a U have less symmetry than the starting structure, and the atoms were free to follow."]}, "run_times": {"relaxation_and_ground_state": ["The learned potential PET-OMat, first guess at the structure, which DFT may not use (24 atoms): 11 s on 4 vCPUs (AMD EPYC).", "r²SCAN+U+rVV10 single point, 79 runs (spin-polarised): from 14 s (48 atoms, 24 k-points, light settings) to 2.2 min (48 atoms, 100 k-points, light settings) on 16 vCPUs, summing to 56 min.", "r²SCAN+U+rVV10 single point (24 atoms, 49 k-points, light settings): 26 s on 4 vCPUs (Intel Xeon).", "r²SCAN+U+rVV10 search for the lowest filling of the orbitals, 2 runs (24 atoms, 25 k-points, spin-polarised, light settings): 6.0 to 35 min each on 4 vCPUs (Intel Xeon).", "r²SCAN+U+rVV10 search for the lowest filling of the orbitals, 2 runs (spin-polarised, light settings): 2.2 min (48 atoms, 18 k-points) and 7.5 min (24 atoms, 30 k-points) on 16 vCPUs (Intel Xeon).", "r²SCAN+U+rVV10 relaxation, 11 runs (spin-polarised): from 45 s (24 atoms, 64 k-points, 2 steps) to 8.6 min (48 atoms, 32 k-points, 10 steps) on 16 vCPUs, summing to 31 min.", "r²SCAN+U+rVV10 single point with band energies, 3 runs (48 atoms, 98 k-points, spin-polarised): from 3.2 min (bands at 15 k-points) to 4.8 min (bands at 82 k-points) on 16 vCPUs (Intel Xeon), summing to 13 min.", "Together these used 32 vCPU-hours."]}}